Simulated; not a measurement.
{"formula": "La2TiPt3Ga4", "space_group": "P-4m2", "property": "electric field gradients and quadrupole couplings", "method": {"name": "r²SCAN", "program": "dft", "known_error": "These runs use's own PAW data, which differ from the ground state's."}, "notes": ["The gradients are for atoms at rest. Vzz is the tensor's principal value of largest size. A coupling is the size of eQVzz/h, for the isotope's tabulated quadrupole moment Q (Stone, IAEA, INDC(NDS)-0833, 2021). A site's number counts its element's sites in the structure's order.", "Spin–orbit coupling is left out, which can move the gradients at and beside Pt. In our tests it moved some heavy elements' by next to nothing, and Bi's in Bi₂Se₃ by over half."], "caution": "Some of these results are doubtful; see the notes after them.", "values": {"sites": {"La": {"Vzz_1e21_V_per_m2": 8.27, "asymmetry": 0.68, "isotope": "139La", "quadrupole_coupling_size_MHz": 41.2, "highest_NQR_line_MHz": 8.39}, "Ti": {"Vzz_1e21_V_per_m2": 0.37, "asymmetry": 0.0, "isotope": "49Ti", "quadrupole_coupling_size_MHz": 2.24, "highest_NQR_line_MHz": 0.48}, "Pt1": {"Vzz_1e21_V_per_m2": 8.24, "asymmetry": 0.0, "Vzz_axis": "along c"}, "Pt2": {"Vzz_1e21_V_per_m2": -5.63, "asymmetry": 0.91, "Vzz_axis": "along c (towards a neighbouring Ga)"}, "Ga1": {"Vzz_1e21_V_per_m2": -2.48, "asymmetry": 0.0, "isotope": "69Ga", "quadrupole_coupling_size_MHz": 10.2, "highest_NQR_line_MHz": 5.12}, "Ga2": {"Vzz_1e21_V_per_m2": -3.38, "asymmetry": 0.0, "isotope": "69Ga", "quadrupole_coupling_size_MHz": 14.0, "highest_NQR_line_MHz": 7.0}, "Ga3": {"Vzz_1e21_V_per_m2": 3.79, "asymmetry": 0.74, "isotope": "69Ga", "quadrupole_coupling_size_MHz": 15.7, "highest_NQR_line_MHz": 8.51}}}, "structure": {"cell": {"a": 4.24, "c": 11.002}, "sites": [["La", "2g", 0, 0.5, 0.2538], ["Ti", "1a", 0, 0, 0], ["Pt", "1b", 0.5, 0.5, 0], ["Pt", "2g", 0, 0.5, 0.6288], ["Ga", "1c", 0.5, 0.5, 0.5], ["Ga", "1d", 0, 0, 0.5], ["Ga", "2g", 0, 0.5, 0.8591]], "relaxed_in": "r²SCAN", "starting_structure": "a calculated one from the Alexandria database"}, "ground_state": {"method": "r²SCAN", "program": "dft", "energy_above_hull_meV_per_atom": 60, "magnetic_order": "none"}, "notes_on_the_results": {"notes": ["By Löwdin's projections in the DFT code, Pt1's d orbitals hold 8.93 electrons, and dxy + dx²−y² − (dxz + dyz)/2 − dz² is −0.01, with z along the axis of Vzz; Pt2's d orbitals hold 8.98 electrons, and dxy + dx²−y² − (dxz + dyz)/2 − dz² is 0.00, with z along the axis of Vzz. These counts move charge from anions to cations, so they compare only between sites with like neighbours, and to about 0.03 electron. A positive imbalance makes Vzz more positive, but uneven p orbitals, which aren't counted, often outweigh it.", "The gradient at Pt1 and Pt2 is what is left of large parts that cancel.", "At La, Ti, Ga1, Ga2 and Ga3, a coarser mesh of k-points may change the gradient by up to a quarter, or by 0.04 × 10²¹ V/m² where it is small.", "We haven't compared a gradient at Pt1 and Pt2 with measurement, so the known error doesn't cover it.", "Where the asymmetry is near 1, Vzz's sign and axis say little."]}, "run_times": {"this_property": ["r²SCAN single point with electric field gradients (10 atoms, 1,960 k-points): 3.0 min on 4 vCPUs (Intel Xeon).", "r²SCAN single point with electric field gradients on a coarser k-mesh as a check (10 atoms, 968 k-points): 94 s on 4 vCPUs (Intel Xeon).", "r²SCAN single point (10 atoms, 432 k-points): 40 s on 4 vCPUs (AMD EPYC).", "Together these used 21 vCPU-minutes."]}}